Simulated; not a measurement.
{"formula": "Hf5MoRu4", "space_group": "P4/mmm", "property": "plasma frequency and Fermi velocity", "method": {"name": "r²SCAN", "program": "The DFT code and BoltzTraP2 26.3.1", "known_error": "In our tests on 28 metals, its plasma frequencies missed the measured ones by 13% in the median and were mostly too high, most of all in the magnets Fe and FeSn, at 1.7 and 2.6 times the measured."}, "notes": ["BoltzTraP2 interpolated the bands from 1965 irreducible k-points. The sums over the Fermi surface are at 300 K, without spin–orbit coupling. The plasma frequency is Drude's, unscreened. All electrons are taken to have one mean free path λ, which isn't calculated. Correlations that make electrons heavier are left out."], "values": {"plasma_frequency_eV": 4.47, "rms_fermi_velocity_1e5_m_per_s": 5.38, "resistivity_times_mean_free_path_1e-16_ohm_m2": 14.8, "lowest_plasma_frequency_eV": 3.25, "highest_plasma_frequency_eV": 4.96, "resistivity_times_mean_free_path_along_best_axis_1e-16_ohm_m2": 11.7, "resistivity_times_mean_free_path_along_worst_axis_1e-16_ohm_m2": 32.6}, "structure": {"cell": {"a": 3.236, "c": 16.343}, "sites": [["Hf", "1a", 0, 0, 0], ["Hf", "2g", 0, 0, 0.1986], ["Hf", "2g", 0, 0, 0.3968], ["Mo", "1d", 0.5, 0.5, 0.5], ["Ru", "2h", 0.5, 0.5, 0.0983], ["Ru", "2h", 0.5, 0.5, 0.2948]], "relaxed_in": "r²SCAN", "starting_structure": "a calculated one from the Alexandria database"}, "ground_state": {"method": "r²SCAN", "program": "dft", "energy_above_hull_meV_per_atom": 28, "magnetic_order": "none"}, "notes_on_the_results": {"notes": ["The plasma frequency is 4.96 eV in the ab plane and 3.25 along c, with a root mean square of 4.47. On their own k-mesh, these sums have 0.45 states per eV and atom at the Fermi level.", "The resistivity times λ is 11.7 × 10⁻¹⁶ Ω m² in the ab plane and 32.6 along c, with a harmonic mean of 14.8."]}, "run_times": {"this_property": ["r²SCAN single point with band energies (10 atoms, 288 k-points, bands at 56 k-points): 32 s on 4 vCPUs (Intel Xeon).", "r²SCAN single point with band energies, 9 runs (10 atoms, 288 k-points): from 13 s (bands at 128 k-points) to 83 s (bands at 982 k-points) on 16 vCPUs, summing to 5.0 min.", "BoltzTraP2, band interpolation and Boltzmann transport, 5 runs (10 atoms, 8 bands): from 4 s (56 irreducible k-points) to 26 s (1,965 irreducible k-points) on 4 vCPUs (Intel Xeon), summing to 51 s.", "Together these used 86 vCPU-minutes."]}}